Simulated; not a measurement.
{"formula": "Li2MgSi", "space_group": "P-43m", "property": "point defect", "of": {"defect": "Al on Mg's site", "site": ["Mg", "3c", 0, 0.5, 0.5]}, "method": {"name": "DD-RSH-CAM supercell at one k-point, with the atoms held where r²SCAN left them after a search in PBEsol, and corrected for its size", "program": "VASP 6.6.1, with our DFT code for the band gap and the permittivities, and pydefect 0.10.1 for the correction", "known_error": "Seventeen donors' levels were 0.19 eV from measured ones on average, but the six deeper than 0.1 eV were 0.4 off and the worst 1.7."}, "notes": ["Only the nearest neighbours are listed, so longer bonds may be left out.", "A shallow level's depth isn't the hybrid's own, since the model takes its mass and permittivity from the study in r²SCAN.", "The remaining notes are on the crystal's structure and ground state.", "A real form can lie above another if it is made at high pressure or temperature. DFT can also misrank two forms, as r²SCAN puts rutile above anatase, and hcp Co above bcc."], "caution": "Some of these results are doubtful; see the notes after them.", "structure": {"cell": {"a": 6.348}, "sites": [["Li", "1a", 0, 0, 0], ["Li", "3d", 0.5, 0, 0], ["Li", "4e", 0.227, 0.227, 0.227], ["Mg", "1b", 0.5, 0.5, 0.5], ["Mg", "3c", 0, 0.5, 0.5], ["Si", "4e", 0.7526, 0.7526, 0.7526]], "relaxed_in": "r²SCAN", "starting_structure": "a calculated one from the Materials Project"}, "values": {"host_band_gap_eV": 0.44, "stable_charges": [1, 0], "transition_levels": [{"charges": "+1/0", "above_valence_band_eV": 0.43, "below_conduction_band_eV": 0.02, "kind": "shallow donor"}]}, "ground_state": {"method": "r²SCAN", "program": "our DFT code", "energy_above_hull_meV_per_atom": 7, "magnetic_order": "none"}, "notes_on_the_results": {"notes": ["Those differ slightly, which adds to the error of any difference between the runs, and can by itself fail a check.", "Charges from +1 to −1 were calculated, in a supercell of 64 atoms whose images lie 11.0 Å apart. There, at one mean-value k-point, away from Γ, VASP relaxed twelve defect structures with PBEsol, and then, with r²SCAN, the best at each charge that the defect held. A relaxation stops, often at its first step in the second functional, once it is predicted to gain under 4 meV more in the first or 8 meV in the second, and that gain is counted. One that runs out of steps may have up to 50 meV left. The size correction (after Kumagai and Oba) uses a static permittivity of 25, from our DFT code's perturbation theory with r²SCAN. That functional gives this crystal a direct gap of only 0.46 eV, so the permittivity is a rough one, from a coarse k-mesh that avoids the points of high symmetry. Of two sites it is on the one that is lowest at a charge of +1, by 0.15 eV in PBEsol. Its other charges were started only there, and on another site its levels may differ.", "VASP then ran DD-RSH-CAM on three of the defect's structures and on the perfect cell, with the atoms held. Those are the states that were stable in r²SCAN or might become so, and the hybrid hasn't tested any other charge. The valence-band top is the perfect cell's highest level, moved by r²SCAN's step from its k-point to the true top, and the gap of 0.4 eV is DD-RSH-CAM's by our DFT code. DD-RSH-CAM's share of exact exchange falls from 100% at short range to 7% at long range, which is the inverse of the crystal's electronic permittivity, and is half way between at 0.4 Å.", "As the Fermi level rises through the gap, the defect's charge goes from +1 to 0. (+1/0) is shallow: no deeper state of its electron was found, and a hydrogen-like model with a calculated band mass of 0.82 free-electron masses binds it by roughly 0.018 eV. No negative state was found to be stable in the gap (though the crossing (+1/−1) lies only 0.07 eV inside the conduction band).", "Counting from the valence-band top, the study from r²SCAN's energies, in HSE06's gap of 0.5 eV, has (+1/0) shallow, about 0.018 eV from the conduction-band bottom by a hydrogen-like model.", "At a charge of +1, it has 4 Si at 2.64 Å, 8 Li at 2.77 to 3.18 Å and 2 Mg at 3.21 Å, where Mg had 4 Si at 2.76 Å, 8 Li at 2.84 to 3.17 Å and 2 Mg at 3.17 Å.", "In DD-RSH-CAM some of the charge is in a band at a charge of 0, so that state is left out.", "At a charge of −1 the extra electrons spread widely from each of the search's usual starting structures that settled in PBEsol, whose conduction band lies too low. So four distorted starting structures were relaxed again at a k-point where that band lies 0.63 eV higher. The lowest structure that kept those electrons localised was relaxed in r²SCAN at the usual k-point, and kept them there too.", "These further numbers aren't settled. A state at a charge of 0 isn't counted, since some of the charge is in a band. If it is counted, then by DD-RSH-CAM's own states, at +1, 0 and −1, (+1/0) lies 0.07 eV below the conduction-band bottom. The energy of so spread an electron depends on the cell. At its one k-point, the perfect crystal's lowest empty level lies 0.21 eV above the conduction-band bottom, and the electron gains up to 0.14 eV by exchange with itself.", "The remaining notes are on the crystal's structure and ground state.", "The crystal lies 7 meV per atom above another structure of this formula, one from our own calculations in space group P6_3mc.", "In r²SCAN, a gap as narrow as this crystal's is often half the real one, or less."]}, "run_times": {"this_property": ["Our DFT code, r²SCAN DFPT permittivity and Born charges with their ground state (16 atoms, 256 k-points, 18×18×18 k-mesh for the density and further k-points of its own for the field's response): 50 s on 16 vCPUs (AMD EPYC).", "Our DFT code, RPA@r²SCAN dielectric matrix at one q-point with its ground state (16 atoms, 4 k-points, 1,067 empty bands, 150 eV screening cutoff): 22 s on 16 vCPUs (AMD EPYC).", "Our DFT code, DD-RSH-CAM single point (16 atoms, 54 k-points): 25 s on 16 vCPUs (AMD EPYC).", "Our DFT code, DD-RSH-CAM's screened stand-in single point with band energies (16 atoms, 54 k-points, bands at 2 k-points): 50 s on 16 vCPUs (AMD EPYC).", "Our DFT code, r²SCAN single point (16 atoms, 54 k-points): 8 s on 4 vCPUs (AMD EPYC).", "Our DFT code, HSE06 single point with band energies (16 atoms, 54 k-points, bands at 2 k-points): 37 s on 16 vCPUs (AMD EPYC).", "Our DFT code, r²SCAN single point with band energies (16 atoms, 5×5×5 k-mesh, bands at 4 k-points): 8 s on 4 vCPUs (AMD EPYC).", "Our DFT code, r²SCAN DFPT permittivity and Born charges with their ground state (16 atoms, 32 k-points): 2.0 min on 4 vCPUs (AMD EPYC).", "Our DFT code, r²SCAN DFPT Γ-point phonons with their ground state (16 atoms, 32 k-points): 2.8 min on 16 vCPUs (AMD EPYC).", "pydefect, finite-size charge corrections, 14 runs: 1 to 3 s each on 4 vCPUs (AMD EPYC), summing to 29 s.", "Its runs, timed or not, include those on the perfect crystal, and the semilocal search for the defect's structures."]}}